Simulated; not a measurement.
{"formula": "Cr2Pd4Pt3", "space_group": "C2/m", "property": "altermagnetism and spin splitting", "method": {"name": "r²SCAN", "program": "dft", "known_error": "Its classing of a given order agreed with a second analysis for all 137 antiferromagnets in our tests, so it is as sure as the calculated order and structure."}, "notes": ["The values leave out spin–orbit coupling.", "The remaining notes are on the crystal's structure and ground state.", "r²SCAN puts the magnetic metals Cr, Fe and Co too low in energy beside many of their compounds, so one that has been made can seem unstable, most of all where that element is among its competing phases.", "r²SCAN can give a metal moments that are too large, or that the real one lacks, and can choose the wrong order."], "values": {"is_altermagnet": false, "largest_spin_moment_within_a_sphere_μB": 3.2}, "structure": {"cell": {"a": 8.753, "b": 3.903, "c": 8.236, "beta": 108.85}, "sites": [["Cr", "4i", 0.3339, 0, 0.7763], ["Pd", "4i", 0.0036, 0, 0.669], ["Pd", "4i", 0.3329, 0, 0.1082], ["Pt", "2a", 0, 0, 0], ["Pt", "4i", 0.3308, 0, 0.4445]], "relaxed_in": "r²SCAN", "starting_structure": "a calculated one from the Alexandria database"}, "ground_state": {"method": "r²SCAN", "program": "dft", "energy_above_hull_meV_per_atom": 49, "magnetic_order": "antiferromagnetic"}, "notes_on_the_results": {"notes": ["In the calculated order, spins are parallel out to 3.90 Å, and opposed in all of the Cr–Cr pairs at 4.73 Å and in all at 4.79 Å. The real crystal's pattern can be another.", "It isn't an altermagnet, since a translation takes one spin's atoms to the other's, which makes the two spins' bands the same at every k-point. None of the orders that were searched is one."]}}